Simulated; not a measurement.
{"material": "amorphous Si₇₅Al₂₅ oxynitride with 73% N", "nominal_atomic_percent": {"Al": 10.53, "N": 42.25, "O": 15.62, "Si": 31.6}, "how_its_cells_were_made": "The learned potential PET-MAD-S 1.6 cooled 6 melts of about 102 atoms (starting temperature 3700 to 4300 K) at 82 to 94 K/ps, with its pressure corrected to DFT's, to 45% of their starting temperature, and then to 300 K in a few ps. VASP, in r²SCAN+rVV10 without spin, then relaxed each glass's atoms and volume at 0 K. Springs kept the hot anions from pairing. So fast a quench leaves more disorder than a real glass has, and the composition may really crystallise or unmix.", "cell": "Number 2 of 6. One cell's values scatter about the glass's.", "atoms_in_the_cell": {"Al": 10, "N": 42, "O": 16, "Si": 32}, "structure": {"method": "A learned potential's quench, last relaxed in r²SCAN+rVV10 by our DFT code.", "cubic_cell_side_angstrom": 10.418, "positions_angstrom": {"Al": [[5.51, 4.96, 9.0], [1.04, 2.11, 2.73], [8.75, 9.86, 2.77], [2.3, 10.15, 4.55], [10.38, 3.56, 5.79], [3.56, 7.4, 3.93], [8.68, 3.67, 8.83], [6.82, 8.92, 0.29], [7.94, 1.46, 0.34], [4.48, 9.89, 8.87]], "N": [[4.13, 7.17, 2.08], [9.22, 5.76, 1.5], [1.46, 1.37, 0.84], [10.24, 9.89, 4.1], [2.01, 6.83, 6.93], [4.74, 6.42, 8.07], [0.13, 0.82, 9.11], [5.03, 4.32, 2.67], [9.19, 0.39, 1.23], [3.82, 1.17, 7.13], [10.38, 3.65, 9.97], [7.71, 3.82, 3.29], [2.14, 5.06, 8.89], [6.62, 5.71, 1.4], [4.95, 3.56, 7.81], [4.27, 1.65, 2.0], [9.0, 0.66, 6.41], [6.69, 2.73, 0.94], [7.41, 4.98, 8.89], [2.19, 2.37, 8.54], [4.02, 10.35, 4.81], [7.3, 7.17, 7.01], [7.86, 7.55, 9.85], [0.02, 4.82, 3.75], [2.46, 5.92, 4.11], [5.0, 7.71, 5.27], [10.11, 3.0, 7.55], [10.36, 2.21, 4.37], [5.11, 8.71, 10.15], [6.15, 0.38, 5.93], [8.11, 6.3, 4.33], [4.24, 5.15, 0.12], [8.09, 1.91, 8.99], [4.66, 1.26, 9.67], [2.65, 7.34, 9.92], [1.5, 4.25, 6.31], [4.61, 2.76, 4.91], [2.59, 9.81, 8.62], [1.5, 5.17, 1.36], [2.37, 3.31, 3.12], [2.09, 8.43, 4.4], [10.01, 7.63, 5.79]], "O": [[3.15, 9.55, 1.29], [7.87, 0.63, 3.79], [3.92, 5.19, 5.98], [5.11, 8.98, 7.36], [6.6, 0.26, 0.69], [10.2, 7.55, 3.11], [0.39, 8.34, 8.37], [8.73, 3.89, 5.43], [7.76, 8.92, 5.04], [10.02, 3.13, 2.01], [6.32, 4.71, 5.73], [9.63, 6.17, 7.97], [7.75, 8.31, 1.82], [2.04, 0.67, 3.09], [0.76, 9.09, 0.34], [1.35, 0.56, 6.1]], "Si": [[7.91, 6.76, 0.97], [9.34, 3.4, 3.57], [7.67, 0.13, 5.33], [2.38, 5.57, 5.75], [1.71, 4.86, 3.1], [8.27, 7.49, 5.6], [0.45, 8.32, 4.41], [5.09, 9.37, 5.66], [9.32, 1.43, 7.97], [4.92, 3.98, 6.13], [10.23, 0.71, 5.23], [9.45, 6.13, 3.21], [1.58, 8.67, 9.4], [2.9, 0.67, 1.67], [4.05, 3.02, 3.19], [6.63, 4.05, 2.0], [3.05, 6.46, 8.27], [8.03, 6.51, 8.48], [0.96, 2.21, 9.81], [5.54, 7.34, 6.91], [2.22, 0.71, 7.61], [7.54, 4.75, 4.73], [2.57, 5.51, 0.06], [0.33, 7.18, 7.25], [10.34, 4.53, 1.01], [4.11, 2.26, 8.42], [4.91, 5.71, 1.61], [4.69, 1.25, 5.63], [5.46, 1.55, 0.74], [0.12, 0.14, 0.32], [3.9, 8.19, 0.72], [1.31, 3.85, 7.95]]}}, "density": {"method": "The volume that VASP's r²SCAN+rVV10 gave after the learned potential's quench.", "known_error": "It was 4% from the measured density (root mean square) in 45 oxide glasses and dense films.", "g_per_cm3": 2.96}, "thermal_conductivity": {"method": "Calculated by the harmonic theory of Allen and Feldman, in r²SCAN+rVV10 without spin, by our plane-wave PAW DFT code. That relaxed the cell's atoms again at its volume, to 0.003 eV/Å, and found its force constants by perturbation theory, at 500 eV and Γ. They were interpolated to 4×4×4 wavevectors, with the long-ranged forces of the Born charges. A mode's diffusivity sums its couplings to the others by the heat flux, and we gave that sum's delta function a Gaussian's standard deviation of 1.7 meV, which is four spacings of the lower half of the modes. The modes have Bose–Einstein statistics, and the structure is frozen at every temperature. Anharmonicity, the long free paths of sound waves, any electrons' heat and a film's interfaces are left out.", "known_error": "It usually reads low, and it failed its check on films. For about 55 bulk oxide glasses at room temperature, it gave a median 0.8 of the measured value, and 0.65 to 1.1 for eight in ten. About a quarter of those were measured as diffusivities, which we multiplied by our own heat capacities. For 19 oxide and nitride films the median was 0.8 too, but that range was 0.5 to 1.6, and it predicted the changes between one laboratory's films no better than assuming none. In–Zn and In–Ga–Zn oxides read 0.45 to 0.75, and no oxide of Hf or Zr could be checked. Other temperatures are nearly unchecked, and the cold values can be much lower still, as Si₃N₄'s was at 100 K.", "cautions": ["Some of these results are doubtful; see the notes after them."], "at_300_k_w_per_m_k": 1.36, "along_x_y_and_z_at_300_k_w_per_m_k": [1.48, 1.31, 1.3], "by_temperature_w_per_m_k": {"100 K": 0.507, "150 K": 0.817, "200 K": 1.06, "250 K": 1.23, "300 K": 1.36, "400 K": 1.54, "500 K": 1.65, "600 K": 1.72}, "notes_on_the_results": {"cautions": ["In this cell, halving or doubling the Gaussian changes the value at 100 K by 14%."]}}, "dielectric_response": {"method": "Perturbation theory in r²SCAN+rVV10 by our DFT code, on a shifted 2×2×2 mesh, with the ions' part from the harmonic modes at Γ. One soft mode can dominate that part in a cell.", "known_error": "These weren't themselves checked against measurements. In 356 oxide cells both constants were a median 2% above those of a method in VASP, whose static constant erred by about 25% against measured oxides. That one was 1.6 to 1.8 times too high for five of nine films with much La or Zr, and only 0.4 to 0.6 of the four highest measured constants, those of Nb₂O₅, SrTa₂O₆, LaLuO₃ and a bismuth borate.", "electronic_dielectric_constant": 3.66, "static_dielectric_constant": 8.46, "mean_born_charges_e": {"Al": 2.84, "N": -2.35, "O": -2.05, "Si": 3.22}}, "run_times": ["r²SCAN+rVV10 relaxation, perturbation theory with a field and Allen–Feldman sums in our DFT code (100 atoms): 431 s on 16 vCPUs (AMD EPYC)."]}